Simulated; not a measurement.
{"formula": "Ca2SiO4", "space_group": "I4/mmm", "property": "orbital make-up of the electronic states", "method": {"name": "r²SCAN, with Löwdin's projections of the states", "program": "our DFT code", "known_error": "In our tests on 61 crystals, our DFT code and VASP agreed within 0.05 eV on a centre and 1 point on a share nine times in ten, but another choice of orbitals often changes a share by 10 to 60% of itself, and typically moves a centre by 0.1 eV, or by 0.3 for an early metal's d and 0.7 for a metal's p."}, "notes": ["Our DFT code projects the states on free atoms' orbitals, made orthogonal by Löwdin's method, and our own script averages over energy, so counts and shares are approximate.", "A shell's centre is the mean energy of the middle 80% of its filled states, over all its element's atoms, and its marks are the means around their 10% and 90% points. Its count includes its share of the bonds, so a formally empty shell has one too.", "What a shell has below the lowest energy that is counted, as in the 2s bands of N, O and F, is left out, so its count can be short.", "Energies are from the valence-band top, and states are counted down to −12 eV. A shell may have gaps between its marks, so its centre is a mean and needn't be a level. Weight in a distant band can pull a mark far out, and the centre too.", "The shares of the highest filled and the lowest empty state are means over any states that are degenerate with them. Those within 0.3 eV can differ, since a flatter band nearby can outweigh that state.", "The rest of the states lies in shells that aren't named, such as most elements' outer s, or in no orbital, as between the atoms. Most metals' empty p shells aren't projected on, so their neighbours' counts and shares take in part of that weight.", "The empty d shell of Ca is projected on for the shares, and not for the counts.", "The d shell of Ca is wide enough to take in part of the neighbours' states, so its weight in the filled states can be too high.", "The remaining notes are on the crystal's structure and ground state.", "The gap in r²SCAN is typically 20 to 30% too narrow, by our tests."], "structure": {"cell": {"a": 3.567, "c": 11.638}, "sites": [["Ca", "4e", 0, 0, 0.3538], ["Si", "2a", 0, 0, 0], ["O", "4c", 0, 0.5, 0], ["O", "4e", 0, 0, 0.1553]], "relaxed_in": "r²SCAN", "starting_structure": "a calculated one from the Materials Project"}, "values": {"filled_shells": {"Si 3p": {"electrons_per_atom": 0.9, "centre_eV": -5.6, "lower_mark_eV": -7.9, "upper_mark_eV": -3.1}, "O 2p": {"electrons_per_atom": 5.3, "centre_eV": -2.52, "lower_mark_eV": -5.9, "upper_mark_eV": -0.6}}, "shares_within_0.3_eV_of_the_valence_band_top_percent": {"O 2p": 96, "Ca 3d": 3, "the rest": 1}, "shares_within_0.3_eV_of_the_conduction_band_bottom_percent": {"Ca 3d": 94, "O 2p": 2, "the rest": 4}, "shares_of_the_highest_filled_state_percent": {"O 2p": 97, "Ca 3d": 2}, "shares_of_the_lowest_empty_state_percent": {"Ca 3d": 95, "the rest": 5}}, "ground_state": {"method": "r²SCAN", "program": "our DFT code", "energy_above_hull_meV_per_atom": 153, "magnetic_order": "none"}, "notes_on_the_results": {"notes": ["The remaining notes are on the crystal's structure and ground state.", "The crystal lies 153 meV per atom above another structure of this formula, a measured one (COD 9014595) in space group Pnma."]}, "run_times": {"this_property": ["Our DFT code, r²SCAN single point with density of states, 2 runs (7 atoms, 8×8×8 k-mesh, 16×16×16 k-mesh for the density of states): 5 to 6 s each on 16 vCPUs (AMD EPYC).", "Of these, the runs added for the analysis of the shells (methods run: r²SCAN) used 96 vCPU-seconds.", "Of these, the runs added for the analysis of the band edges (methods run: r²SCAN) used 80 vCPU-seconds.", "A calculation may also rest on runs that weren't added for it."]}}